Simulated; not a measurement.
{"formula": "IrPt3Si4", "space_group": "Pm", "property": "Mössbauer parameters", "of": {"nucleus": "193Ir"}, "method": {"name": "r²SCAN", "program": "dft", "known_error": "These runs use's own PAW data, which differ from the ground state's."}, "notes": ["Spin–orbit coupling is left out, which can move the gradients at and beside Ir and Pt. In our tests it moved some heavy elements' by next to nothing, and Bi's in Bi₂Se₃ by over half."], "structure": {"cell": {"a": 5.508, "b": 3.592, "c": 5.987, "beta": 90.37}, "sites": [["Ir", "1a", 0, 0, 0], ["Pt", "1a", 0.4996, 0, 0.1073], ["Pt", "1b", 0.4899, 0.5, 0.4989], ["Pt", "1b", 0.9918, 0.5, 0.6089], ["Si", "1a", 0.3135, 0, 0.7239], ["Si", "1a", 0.8245, 0, 0.3797], ["Si", "1b", 0.1668, 0.5, 0.2174], ["Si", "1b", 0.6853, 0.5, 0.8905]], "relaxed_in": "r²SCAN", "starting_structure": "a guess, made by putting other elements into another crystal's structure, and relaxing or resizing it with learned potentials"}, "values": {"sites": {"Ir": {"isomer_shift_mm_per_s": -0.3, "quadrupole_splitting_mm_per_s": -1.16, "Vzz_1e21_V_per_m2": -7.47, "asymmetry": 0.24, "Vzz_axis": "at 54° to its shortest bond (to Si)"}}}, "ground_state": {"method": "r²SCAN", "program": "dft", "energy_above_hull_meV_per_atom": 0, "magnetic_order": "none"}, "notes_on_the_results": {"notes": ["The parameters are for atoms at rest. Velocities are for the γ ray of 73 keV. The splitting has the sign of eQVzz, for the ground level's tabulated quadrupole moment Q of +751 mb (Stone, IAEA, INDC(NDS)-0833, 2021).", "By Löwdin's projections in the DFT code, Ir's d orbitals hold 8.14 electrons, and dxy + dx²−y² − (dxz + dyz)/2 − dz² is +0.02, with z along the axis of Vzz. These counts move charge from anions to cations, so they compare only between sites with like neighbours, and to about 0.03 electron. A positive imbalance makes Vzz more positive, but uneven p orbitals, which aren't counted, often outweigh it.", "The isomer shift is against Ir metal, from the density at the nucleus by a straight line that is fitted to the measured shifts of 7 sites. So few sites make the known error itself unsure, and five of them are complex ions, which we calculated in salts of our own choice."]}, "run_times": {"this_property": ["r²SCAN single point with electric field gradients (8 atoms, 3,300 k-points): 1.7 min on 16 vCPUs (Intel Xeon).", "r²SCAN single point with electric field gradients on a coarser k-mesh as a check (8 atoms, 1,512 k-points): 74 s on 4 vCPUs (Intel Xeon).", "r²SCAN single point (8 atoms, 720 k-points): 18 s on 16 vCPUs (AMD EPYC).", "Together these used 37 vCPU-minutes."]}}